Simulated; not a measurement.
{"formula": "Ca2Pt4Al3", "space_group": "Cmce", "property": "orbital make-up of the electronic states", "method": {"name": "r²SCAN, with Löwdin's projections of the states", "program": "our DFT code", "known_error": "In our tests on 61 crystals, our DFT code and VASP agreed within 0.05 eV on a centre and 1 point on a share nine times in ten, but another choice of orbitals often changes a share by 10 to 60% of itself, and typically moves a centre by 0.1 eV, or by 0.3 for an early metal's d and 0.7 for a metal's p."}, "notes": ["Our DFT code projects the states on free atoms' orbitals, made orthogonal by Löwdin's method, and our own script averages over energy, so counts and shares are approximate.", "A shell's centre is the mean energy of the middle 80% of its filled states, over all its element's atoms, and its marks are the means around their 10% and 90% points. Its count includes its share of the bonds, so a formally empty shell has one too.", "Energies are from the Fermi level, and states are counted down to −12 eV, or −17 for Al 3p. A shell may have gaps between its marks, so its centre is a mean and needn't be a level. Weight in a distant band can pull a mark far out, and the centre too.", "Densities of states are of both spins, and are converged to about 5%, except beside narrow peaks and in dips. Those at the Fermi level are averaged over about 0.1 eV, so beside a steep edge they take in its tail.", "The rest of the states lies in shells that aren't named, such as most elements' outer s, or in no orbital, as between the atoms. Most metals' empty p shells aren't projected on, so their neighbours' counts and shares take in part of that weight.", "The empty d shell of Ca is projected on for the shares, and not for the counts.", "The d shell of Ca is wide enough to take in part of the neighbours' states, so its weight at the Fermi level can be too high.", "These states are calculated without spin–orbit coupling, which would split Pt 5d."], "values": {"filled_shells": {"Pt 5d": {"electrons_per_atom": 9.2, "centre_eV": -3.65, "lower_mark_eV": -5.3, "upper_mark_eV": -2.2}, "Al 3p": {"electrons_per_atom": 2.3, "centre_eV": -3.7, "lower_mark_eV": -6.9, "upper_mark_eV": -0.6}}, "states_at_the_fermi_level_per_eV_per_atom": 0.34, "mean_states_per_eV_per_atom_in_ranges_from_the_fermi_level": {"−1.5 to 0 eV": 0.33, "−0.3 to 0 eV": 0.32, "0 to 0.3 eV": 0.36, "0 to 1.5 eV": 0.38}, "shares_at_the_fermi_level_percent": {"Al 3p": 34, "Pt 5d": 22, "Ca 3d": 17, "the rest": 27}, "states_at_the_fermi_level_per_eV_per_atom_of_its_element": {"Ca 3d": 0.27, "Pt 5d": 0.17, "Al 3p": 0.35}}, "structure": {"cell": {"a": 5.68, "b": 15.241, "c": 7.402}, "sites": [["Ca", "8f", 0, 0.1038, 0.4086], ["Pt", "8e", 0.25, 0.4359, 0.25], ["Pt", "8f", 0, 0.1825, 0.0248], ["Al", "4a", 0, 0, 0], ["Al", "8e", 0.25, 0.2702, 0.25]], "relaxed_in": "r²SCAN", "starting_structure": "a calculated one from the Open Quantum Materials Database"}, "ground_state": {"method": "r²SCAN", "program": "our DFT code", "energy_above_hull_meV_per_atom": 9, "magnetic_order": "none"}, "notes_on_the_results": {"notes": ["Within 1.5 eV of the Fermi level the density of states, per eV and atom and averaged over about 0.1 eV, is highest (0.45) at +1.00 eV. Within 1.5 eV of the Fermi level it is lowest (0.30) at −0.85 eV."]}, "run_times": {"this_property": ["Our DFT code, r²SCAN single point with density of states, 2 runs (18 atoms, 245 k-points, 1,521-point k-mesh for the density of states): 56 to 71 s each on 16 vCPUs (AMD EPYC).", "Of these, the runs added for the analysis of the shells (methods run: r²SCAN) used 19 vCPU-minutes.", "Of these, the runs added for the analysis of the Fermi level (methods run: r²SCAN) used 15 vCPU-minutes.", "A calculation may also rest on runs that weren't added for it."]}}